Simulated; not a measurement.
{"formula": "Sr2ScNbO6", "space_group": "C2/m", "property": "spin–orbit splittings at the band edges", "method": {"name": "r²SCAN with spin–orbit coupling", "program": "dft", "known_error": "In our tests on 11 semiconductors with no atom heavier than tellurium, r²SCAN's split-off energies were typically 5% under the measured ones (in Carrier and Wei, arXiv:cond-mat/0403409), while its gaps are usually too narrow, and its spin splittings have had only one test against measurement (Sakano et al., arXiv:1205.3005)."}, "notes": ["The bands, and so the gap, were made self-consistent with spin–orbit coupling, with no atom moved.", "The crystal has an inversion, which with time reversal keeps every level twofold, so no band's spins are split.", "Coordinates of k are in the reciprocal axes of the conventional cell.", "The remaining notes are on the crystal's structure and ground state.", "In a wide-gap oxide of Ti, V, Nb, Ta, Mo or W, the gap in r²SCAN is typically 0 to 15% below the measured edge of absorption, by our tests."], "caution": "Some of these results are doubtful; see the notes after them.", "values": {"r²SCAN_gap_without_the_coupling_eV": 3.48, "r²SCAN_gap_with_the_coupling_eV": 3.47, "valence_top_at": "zone-boundary point k = (1, 0, 0)", "conduction_bottom_at": "Γ", "valence_spin_splitting_meV": 0, "valence_spin_splitting_coefficient_α_eV_Å": 0, "conduction_spin_splitting_meV": 0, "conduction_spin_splitting_coefficient_α_eV_Å": 0}, "structure": {"cell": {"a": 9.852, "b": 5.699, "c": 5.731, "beta": 125.46}, "sites": [["Sr", "4i", 0.2498, 0, 0.7438], ["Sc", "2a", 0, 0, 0], ["Nb", "2d", 0, 0.5, 0.5], ["O", "4i", 0.2569, 0, 0.1907], ["O", "8j", 0.0355, 0.2555, 0.2926]], "relaxed_in": "r²SCAN", "starting_structure": "a calculated one from the Open Quantum Materials Database"}, "ground_state": {"method": "r²SCAN", "program": "dft", "energy_above_hull_meV_per_atom": 0, "magnetic_order": "none"}, "notes_on_the_results": {"notes": ["Without the coupling, the conduction edge at Γ has three levels within 123 meV. With it, the second pair of levels there lies 89 meV higher than the first, and the third 158 meV higher. The closest fit to one threefold level has a split-off energy of 81 meV, with the reverse of the coupling's sign in p orbitals. That doesn't count as a value, since unrelated levels can fit an energy so far under their spread by chance.", "Without the coupling, the valence edge isn't a threefold level that lies clear of the other bands, so it gets no split-off energy."]}, "run_times": {"this_property": ["r²SCAN+SOC single point with band energies (10 atoms, 4×4×4 k-mesh, with a search for the band edges over many further k-points): 11 s on 16 vCPUs (AMD EPYC)."]}}